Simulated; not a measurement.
{"formula": "Sc2Co3Ge5", "space_group": "C2/c", "property": "orbital make-up of the electronic states", "method": {"name": "r²SCAN, with Löwdin's projections of the states", "program": "our DFT code", "known_error": "In our tests on 61 crystals, our DFT code and VASP agreed within 0.05 eV on a centre and 1 point on a share nine times in ten, but another choice of orbitals often changes a share by 10 to 60% of itself, and typically moves a centre by 0.1 eV, or by 0.3 for an early metal's d and 0.7 for a metal's p."}, "notes": ["Our DFT code projects the states on free atoms' orbitals, made orthogonal by Löwdin's method, and our own script averages over energy, so counts and shares are approximate.", "A shell's centre is the mean energy of the middle 80% of its filled states, over all its element's atoms, and its marks are the means around their 10% and 90% points. Its count includes its share of the bonds, so a formally empty shell has one too.", "Energies are from the Fermi level, and states are counted down to −12 eV, or −17 for Sc 3d, Ge 4s and Ge 4p. A shell may have gaps between its marks, so its centre is a mean and needn't be a level. Weight in a distant band can pull a mark far out, and the centre too.", "Densities of states are of both spins, and are converged to about 5%, except beside narrow peaks and in dips. Those at the Fermi level are averaged over about 0.1 eV, so beside a steep edge they take in its tail.", "The rest of the states lies in shells that aren't named, such as most elements' outer s, or in no orbital, as between the atoms. Most metals' empty p shells aren't projected on, so their neighbours' counts and shares take in part of that weight.", "The d shell of Sc is wide enough to take in part of the neighbours' states, so its weight in the filled states and at the Fermi level can be too high.", "The remaining notes are on the crystal's structure and ground state.", "r²SCAN puts the magnetic metals Cr, Fe and Co too low in energy beside many of their compounds, so one that has been made can seem unstable, most of all where that element is among its competing phases.", "r²SCAN can give a metal moments that are too large, or that the real one lacks, and can choose the wrong order."], "caution": "The crystal's structure or ground state is in some doubt; see the notes after the results.", "values": {"filled_shells": {"Sc 3d": {"electrons_per_atom": 1.9, "centre_eV": -2.37, "lower_mark_eV": -7.2, "upper_mark_eV": -0.4}, "Co 3d": {"electrons_per_atom": 8.0, "centre_eV": -2.04, "lower_mark_eV": -3.9, "upper_mark_eV": -0.8}, "Ge 4s": {"electrons_per_atom": 1.4, "centre_eV": -9.29, "lower_mark_eV": -12.2, "upper_mark_eV": -4.4}, "Ge 4p": {"electrons_per_atom": 2.9, "centre_eV": -4.05, "lower_mark_eV": -8.5, "upper_mark_eV": -1.3}}, "states_at_the_fermi_level_per_eV_per_atom": 0.35, "mean_states_per_eV_per_atom_in_ranges_from_the_fermi_level": {"−1.5 to 0 eV": 0.77, "−0.3 to 0 eV": 0.4, "0 to 0.3 eV": 0.38, "0 to 1.5 eV": 0.48}, "shares_at_the_fermi_level_percent": {"Co 3d": 46, "Sc 3d": 26, "Ge 4p": 21, "Ge 4s": 2, "the rest": 4}, "states_at_the_fermi_level_per_eV_per_atom_of_its_element": {"Sc 3d": 0.45, "Co 3d": 0.54, "Ge 4s": 0.017, "Ge 4p": 0.15}}, "structure": {"cell": {"a": 10.637, "b": 11.573, "c": 5.562, "beta": 118.69}, "sites": [["Sc", "8f", 0.2308, 0.1457, 0.2315], ["Co", "4e", 0, 0.5024, 0.25], ["Co", "8f", 0.0923, 0.1427, 0.6222], ["Ge", "4e", 0, 0.0131, 0.25], ["Ge", "4e", 0, 0.2759, 0.25], ["Ge", "4e", 0, 0.7077, 0.25], ["Ge", "8f", 0.1771, 0.4131, 0.1779]], "relaxed_in": "r²SCAN", "starting_structure": "a guess, made by putting other elements into another crystal's structure, and relaxing or resizing it with learned potentials"}, "ground_state": {"method": "r²SCAN", "program": "our DFT code", "energy_above_hull_meV_per_atom": 14, "magnetic_order": "antiferromagnetic", "kind_of_order_is_decided_in_this_method": false}, "notes_on_the_results": {"notes": ["Within 1.5 eV of the Fermi level the density of states, per eV and atom and averaged over about 0.1 eV, is highest (1.36) at −1.45 eV. Within 1.5 eV of the Fermi level it is lowest (0.35) at +0.05 eV.", "The remaining notes are on the crystal's structure and ground state.", "The magnetic order is undecided, since the lowest states are too close to rank with confidence."]}, "run_times": {"this_property": ["Our DFT code, r²SCAN single point with density of states (40 atoms, 105 k-points, 585-point k-mesh for the density of states, spin-polarised): 43 min on 16 vCPUs (Intel Xeon)."]}}